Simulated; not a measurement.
{"formula": "Sn2(SO4)3", "space_group": "P-1", "property": "point defect", "of": {"defect": "C on O's site", "site": ["O", "2i", 0.3105, 0.7709, 0.0259]}, "method": {"name": "HSE06 supercell at one k-point, with the atoms held where r²SCAN+rVV10 left them after a search in PBEsol, and corrected for its size", "program": "VASP 6.6.1, with our DFT code for the band gap and the permittivities, and pydefect 0.10.1 for the correction", "known_error": "Only two deep acceptors' levels were checked, which were 0.06 and 0.13 eV deeper than measured; it binds localised holes less deeply than our study in r²SCAN, by up to 2 eV in the widest gaps."}, "notes": ["VASP then ran HSE06 on six of the defect's structures and on the perfect cell, with the atoms held. Those are the states that were stable in r²SCAN or might become so, and the hybrid hasn't tested any other charge. The valence-band top is the perfect cell's highest level, moved by r²SCAN's step from its k-point to the true top, and the gap of 4.6 eV is HSE06's by our DFT code. These values leave out spin–orbit coupling, which hardly changes the ground state's gap.", "Only the nearest neighbours are listed, so longer bonds may be left out.", "The remaining notes are on the crystal's structure and ground state.", "The gap in r²SCAN+rVV10 is typically 20 to 30% too narrow, by our tests."], "caution": "Some of these results are doubtful; see the notes after them.", "values": {"host_band_gap_eV": 4.62, "stable_charges": null, "transition_levels": [{"charges": "+2/+1", "above_valence_band_eV": null, "below_conduction_band_eV": null}, {"charges": "+1/0", "above_valence_band_eV": null, "below_conduction_band_eV": null}, {"charges": "0/-2", "above_valence_band_eV": 2.5, "below_conduction_band_eV": 2.12}]}, "structure": {"cell": {"a": 4.828, "b": 8.041, "c": 12.093, "alpha": 88.97, "beta": 86.57, "gamma": 73.51}, "sites": [["Sn", "1a", 0, 0, 0], ["Sn", "1b", 0, 0, 0.5], ["Sn", "2i", 0.2069, 0.4897, 0.2432], ["S", "2i", 0.1391, 0.8409, 0.7505], ["S", "2i", 0.3719, 0.289, 0.513], ["S", "2i", 0.3667, 0.2824, 0.9563], ["O", "2i", 0.0395, 0.6986, 0.7107], ["O", "2i", 0.0642, 0.0672, 0.157], ["O", "2i", 0.1186, 0.9751, 0.6612], ["O", "2i", 0.1901, 0.3638, 0.6081], ["O", "2i", 0.2048, 0.3621, 0.0552], ["O", "2i", 0.2842, 0.1395, 0.4661], ["O", "2i", 0.2966, 0.114, 0.9317], ["O", "2i", 0.3105, 0.7709, 0.0259], ["O", "2i", 0.3234, 0.7882, 0.4485], ["O", "2i", 0.3208, 0.3906, 0.8582], ["O", "2i", 0.3857, 0.4062, 0.4214], ["O", "2i", 0.4337, 0.7841, 0.7851]], "relaxed_in": "r²SCAN+rVV10", "starting_structure": "a calculated one from the Open Quantum Materials Database"}, "ground_state": {"method": "r²SCAN+rVV10", "program": "our DFT code", "energy_above_hull_meV_per_atom": 5, "magnetic_order": "none"}, "notes_on_the_results": {"notes": ["Charges from +2 to −2 were calculated, in a supercell of 102 atoms whose images lie 10.5 Å apart. There, at one mean-value k-point, away from Γ, VASP relaxed 19 defect structures with PBEsol, and then, with r²SCAN+rVV10, the best at each charge that the defect held. A relaxation stops, often at its first step in the second functional, once it is predicted to gain under 4 meV more in the first or 8 meV in the second, and that gain is counted. One that runs out of steps may have up to 50 meV left. The size correction (after Kumagai and Oba) uses a static permittivity of 7 to 23 by axis. Of three sites it is on the one that is lowest at a charge of −2, by 0.15 and 1.11 eV in PBEsol. Its other charges were started only there, and on another site its levels may differ. Of the twelve sites that O has, only three were calculated.", "The study in r²SCAN has these doubts. At a charge of +1, but for the move of the valence-band top to HSE06's, holes are bound hardly more deeply than in the perfect crystal, if at all, and may lie on the host. So that charge isn't counted. By this method a hole also traps itself in the perfect crystal, by 1.07 eV, so no more than the rest of its depth binds it to the defect. Whether a charge more positive than 0 is stable isn't known, since that turns on an energy that this method can't give. The hybrid ran only on its structures, so a level beside a charge of +1 isn't settled here either.", "As the Fermi level rises through the gap, the defect's charge seems to go from +2 to +1, then 0, then −2. (+2/+1) isn't settled, and came out 1.08 eV above the valence-band top and 3.54 eV below the conduction-band bottom. (+1/0) isn't settled, and came out 1.28 eV above the valence-band top and 3.34 eV below the conduction-band bottom. (0/−2) lies 2.50 eV above the valence-band top and 2.12 eV below the conduction-band bottom. It takes more than one electron at once (negative U), and there the charge −1 lies 0.30 eV higher.", "Counting from the valence-band top, the study from r²SCAN+rVV10's energies, in the same gap, has (+2/+1) at 1.10 eV; (+1/0) at 1.42 eV; (0/−1) unsettled at 2.25 eV; (−1/−2) at 2.65 eV. That study's energy at a charge of −1 isn't plain r²SCAN's, whose self-interaction tends to spread a carrier. The trapped hole's energy is taken from its orbital, as calculated in the same structure without that carrier. Not all of that study's levels are settled.", "At a charge of −2, it has 1 O at 1.20 Å, where O had 1 S at 1.52 Å (of which 1 S is now 1.91 Å away), and 2 O atoms have moved 2.1 to 2.2 Å off their sites. At a charge of 0, it has 1 O at 1.20 Å, where O had 1 S at 1.52 Å (of which 1 S is now 1.83 Å away), and one O atom has moved 2.0 Å towards the defect's site. At a charge of +1, with one unpaired electron and 64% of the atoms' spin on one S and two O, it has 1 O at 1.18 Å, where O had 1 S at 1.52 Å (of which 1 S is now 1.94 Å away), and one O atom has moved 2.0 Å towards the defect's site. At a charge of +2, it has 1 O at 1.14 Å, where O had 1 S at 1.52 Å (of which 1 S is now 2.38 Å away), and lies 0.4 Å off the site, and one O atom has moved 2.1 Å off its site.", "At a charge of +1, HSE06 leaves a force of 1.4 eV/Å, net of any in the perfect cell, on an atom, so that state might gain up to some tenths of an eV by relaxing. With self-interaction taken out, the study in r²SCAN traps a hole 2.65 eV from the valence-band top, at a charge of −1. Methods can differ by half an eV or more on such a carrier, even on one structure.", "HSE06 often makes so wide a gap too narrow, by a few tenths of an eV or, in the widest, by over 2 eV, so levels may lie further from one edge or both than is given, and one just inside the true gap may be missed."]}, "run_times": {"this_property": ["Our DFT code, r²SCAN single point, 2 runs (34 atoms): 9 s (24 k-points) and 26 s (96 k-points) on 16 vCPUs (AMD EPYC).", "Our DFT code, r²SCAN single point with band energies, 4 runs (34 atoms): from 18 s (48 k-points, bands at 4 k-points) to 66 s (24 k-points, bands at 74 k-points) on 16 vCPUs (AMD EPYC), summing to 2.2 min.", "Our DFT code, HSE06 single point with band energies (34 atoms, 16 k-points, bands at 5 k-points): 4.7 min on 16 vCPUs (AMD EPYC).", "Our DFT code, r²SCAN DFPT Γ-point phonons, permittivity and Born charges with their ground state (34 atoms, 24 k-points, further k-points of its own for the field's response): 2.3 min on 16 vCPUs (AMD EPYC).", "pydefect, finite-size charge corrections, 39 runs: 2 to 6 s each on 4 vCPUs, summing to 2.2 min.", "Its runs, timed or not, include those on the perfect crystal, and the semilocal search for the defect's structures."]}}